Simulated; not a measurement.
{"formula": "Tl2Cu2PuS4", "space_group": "C2/m", "property": "relaxed structure and formation energy", "method": {"name": "r²SCAN", "program": "dft", "known_error": "On compounds of Pa to Cm in our tests, with or without rVV10, it missed over 50 measured formation enthalpies by 0.07 to 0.08 eV per atom and 147 volumes by 2.2% on average."}, "notes": ["A learned potential took the relaxation's first steps, and DFT finished it. No distortion of lower symmetry was looked for, except any that an order of spins or orbitals brings, so the crystal may be unstable against one.", "The values with spin–orbit coupling rest on a further run, with no atom moved and the spins started along c. All the others leave it out. With Pa to Cm we haven't tested the coupling's effect on the formation energy against measurement, and it can differ much between functionals and between programs.", "The hull is built from a list of measured and predicted phases of these elements, in the same method. Most of those were relaxed by a learned potential and then loosely by DFT, which in a few left the potential's cell as it was.", "In our tests the cohesive energies of 22 transition metals missed by 0.4 eV per atom on average, and a compound carries its elements' errors in proportion.", "In our tests the cohesive energies of Th to Cm missed by up to 1 eV per atom.", "Without spin–orbit coupling, which lowers free atoms of Tl, Pb, Bi and Po, the cohesive energy is too high.", "The density takes Pu's mass number as 244.", "A label such as S1 counts that element's sites, in the structure's order.", "Our list of phases has no other structure of this formula, so none was compared.", "A partly filled 5f shell has several states in r²SCAN, and a calculation can end in one that is up to 0.1 eV per atom above the lowest, with another gap and another ranking of the magnetic orders.", "The moments on plutonium are the spins alone, without the orbital moment, which opposes the spin and is usually as large or larger. The real moments on plutonium, and their order, may be quite different, or they may vanish. With five 5f electrons plutonium's real moment is about 1 μB at most, and with six it is zero, so a larger spin here doesn't mean a larger real moment.", "Plutonium has no stable isotope, so this crystal is radioactive.", "r²SCAN can choose the wrong magnetic order, or give one to a crystal that really has none."], "structure": {"cell": {"a": 14.315, "b": 3.941, "c": 7.648, "beta": 109.36}, "sites": [["Tl", "4i", 0.139, 0, 0.5701], ["Cu", "4i", 0.318, 0, 0.0149], ["Pu", "2a", 0, 0, 0], ["S", "4i", 0.1987, 0, 0.1672], ["S", "4i", 0.476, 0, 0.227]], "relaxed_in": "r²SCAN", "before_relaxation": {"source": "a calculated one from the Alexandria database", "space_group": "C2/m", "cell": {"a": 14.311, "b": 3.944, "c": 7.71, "beta": 108.91}, "sites": [["Tl", "4i", 0.1383, 0, 0.5725], ["Cu", "4i", 0.3185, 0, 0.0139], ["Pu", "2a", 0, 0, 0], ["S", "4i", 0.1979, 0, 0.1674], ["S", "4i", 0.4765, 0, 0.2244]]}}, "values": {"formation_energy_eV_per_atom": -0.923, "energy_above_hull_meV_per_atom": 0, "cohesive_energy_eV_per_atom": 3.92, "band_gap_eV": 0.4, "gap_is_direct": false, "least_direct_gap_eV": 0.45, "density_g_per_cm3": 7.41, "volume_Å3_per_atom": 22.62, "magnetic_order": "antiferromagnetic", "kind_of_order_is_decided_in_this_method": true, "net_moment_μB_per_formula_unit": 0.0, "formation_energy_with_spin_orbit_eV_per_atom": -0.894, "band_gap_with_spin_orbit_eV": 0.36, "dimensions_of_bonding": 3, "is_polar": false, "nearest_neighbours_Å": {"Cu–S": 2.31, "Pu–S": 2.7, "Tl–S": 3.2}, "neighbours": {"Tl": "7 S at 3.20 to 3.49 Å, 3 Cu (1 at 3.52 and 2 at 3.61 Å) and 1 Tl at 3.76 Å", "Cu": "4 S (1 at 2.31, 1 at 2.36 and 2 at 2.38 Å), 2 Cu at 2.73 Å, 2 Pu at 3.30 Å and 3 Tl (1 at 3.52 and 2 at 3.61 Å) [CuS₄ tetrahedron]", "Pu": "6 S (2 at 2.70 and 4 at 2.72 Å) [PuS₆ octahedron]", "S1": "3 Cu (1 at 2.36 and 2 at 2.38 Å), 1 Pu at 2.70 Å and 3 Tl (2 at 3.20 and 1 at 3.46 Å)", "S2": "1 Cu at 2.31 Å, 2 Pu at 2.72 Å and 4 Tl (2 at 3.27 and 2 at 3.49 Å)"}, "shortest_distances_of_other_pairs_Å": {"Pu–Pu": 3.94}, "lowest_mixture_of_other_formulas": [{"formula": "TlCuPuS3", "space_group": "Cmcm", "share_of_atoms": 0.667, "formation_energy_eV_per_atom": -1.195, "structure_is_from": "Alexandria"}, {"formula": "TlCuS", "space_group": "Pnma", "share_of_atoms": 0.333, "formation_energy_eV_per_atom": -0.359, "structure_is_by_analogy": true}], "energy_above_that_mixture_meV_per_atom": -7}, "notes_on_the_results": {"notes": ["Through its 7 S, Tl shares faces with 3 Tl and 1 Pu, edges with 4 Tl, 3 Cu and 1 Pu, and corners with 7 Cu and 6 Pu. Through its 4 S, Cu shares edges with 3 Tl, 2 Cu and 2 Pu, and corners with 7 Tl, 2 Cu (Cu–S–Cu 112°) and 1 Pu. Through its 6 S, Pu shares faces with 2 Tl, edges with 2 Tl, 4 Cu and 2 Pu, and corners with 12 Tl and 2 Cu.", "The formation energy is relative to hcp Tl, fcc Cu, distorted δ-Pu (not its usual form, antiferromagnetic in r²SCAN, unlike the real metal) and orthorhombic S₈.", "The relaxed crystal is itself among the listed phases, one from Alexandria.", "Its gap is called direct or indirect in the zone of the magnetic cell, which is twice as large as the crystal's primitive cell and folds its bands. r²SCAN puts the filled 5f levels of plutonium too high and the empty ones too low, so the real gap may be much wider than r²SCAN's.", "Spin–orbit coupling changes the gap by at most a third, and on average narrows the direct gaps by under a third of the least one, so the bands are taken not to be inverted by it.", "A run with spin–orbit coupling can settle in several states, so it was started both afresh and from the saved density of a run without the coupling. The start from the density gives the values with the coupling, since it ended 23 meV per Pu atom below the fresh start, which had a gap of 0.28 eV. These starts can't rule out a still lower state. Each run that read the density was on the DFT code, and its time includes a repeat of the run that saved it."]}, "run_times": {"relaxation_and_ground_state": ["The learned potential PET-OMat, first guess at the structure, which DFT may not use (9 atoms): 9 s on 4 vCPUs (AMD EPYC).", "r²SCAN single point, 3 runs (9 atoms, spin-polarised): from 70 s (120 k-points, light settings) to 93 s (96 k-points, light settings) on 4 vCPUs (Intel Xeon), summing to 4.1 min.", "r²SCAN single point, 9 runs (spin-polarised): from 35 s (18 atoms, 48 k-points, light settings) to 3.2 min (36 atoms, 48 k-points, light settings) on 16 vCPUs (Intel Xeon), summing to 10 min.", "r²SCAN relaxation, 4 runs (spin-polarised): from 94 s (9 atoms, 192 k-points, 2 steps) to 3.0 min (18 atoms, 96 k-points, 4 steps) on 16 vCPUs (Intel Xeon), summing to 8.9 min.", "r²SCAN single point with band energies, 3 runs (18 atoms, spin-polarised): from 31 s (36 k-points, bands at 13 k-points) to 4.7 min (96 k-points, bands at 211 k-points) on 16 vCPUs, summing to 8.3 min.", "r²SCAN+SOC single point with band energies, 4 runs (18 atoms, 36 k-points): from 4.6 min (bands at 13 k-points) to 77 min (with a search for the band edges over many further k-points) on 16 vCPUs, summing to 2.3 h.", "Together these used 45 vCPU-hours."]}}